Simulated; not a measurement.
{"formula": "Sc4Sb2AsTe", "space_group": "P2/m", "property": "optical response and colour of a metal", "method": {"name": "r²SCAN", "program": "dft", "known_error": "In our tests on 21 metals, its reflectance near 633 nm missed the measured one by 4 percentage points in the median, but by 19 to 28 in copper, TiN and AuAl₂, and in an earlier test by 38 in VN."}, "notes": ["The spectrum is that of independent particles, without local fields or spin–orbit coupling. The free electrons' damping isn't calculated, but taken as 0.1 eV. The transitions between bands are smeared by 0.1 eV, and their lifetimes, which would smooth peaks and dips, are left out.", "A reflectance is a flat surface's at normal incidence, and the colour is that of its mirror reflection in daylight. They and ε are means over polarisations. The film is free-standing and has that mean ε, and the sunlight is AM1.5G. The sphere is far smaller than the wavelength, and a value for a range is a mean over photon energy.", "The lowest plasmon is taken as the first energy at which ε₁ rises through zero with an ε₂ under 2, or under 5 if that zero is sharp. The strongest peak of energy loss can lie far higher. Over 8 eV ε₁ often grazes zero, so the plasmon can be many eV wide, and another zero could have counted. Its energy hasn't been tested against measurement."], "structure": {"cell": {"a": 7.082, "b": 4.08, "c": 7.081, "beta": 109.25}, "sites": [["Sc", "2m", 0.2328, 0, 0.7382], ["Sc", "2n", 0.2356, 0.5, 0.252], ["Sb", "1a", 0, 0, 0], ["Sb", "1e", 0.5, 0.5, 0], ["As", "1f", 0, 0.5, 0.5], ["Te", "1g", 0.5, 0, 0.5]], "relaxed_in": "r²SCAN", "starting_structure": "a calculated one from the Alexandria database"}, "values": {"unscreened_plasma_energy_of_free_electrons_eV": 3.44, "least_unscreened_plasma_energy_over_polarisations_eV": 3.37, "polarisation_of_plasmon_and_onset": "none, as they are those of the mean ε", "lowest_plasmon_eV": 16.31, "interband_onset_eV": null, "reflectance_percent": {"450 nm": 42, "550 nm": 38, "633 nm": 38, "650 nm": 38}, "permittivity_at_633_nm": {"ε1": 8.1, "ε2": 11}, "interband_ε2": {"0.5 eV": 4.8, "0.75 eV": 7.1, "1 eV": 9.6, "1.25 eV": 10, "1.5 eV": 11, "2 eV": 11, "3 eV": 13, "5 eV": 7.5}, "colour_CIELAB": {"L*": 68, "a*": 1, "b*": -4, "C*": 4}, "sunlight_absorbed_by_an_opaque_piece_percent": 59, "daylight_through_a_10_nm_film_percent": 36, "width_of_hyperbolic_range_eV": 0.0, "absorption_of_a_small_sphere_in_water_um2_per_um3": {"400 to 700 nm": 12, "700 to 1350 nm": 6.5}, "mean_interband_ε2_from_800_to_2500_nm": 8.8}, "ground_state": {"method": "r²SCAN", "program": "dft", "energy_above_hull_meV_per_atom": 47, "magnetic_order": "none"}, "notes_on_the_results": {"notes": ["The free electrons' plasma energy is 3.44 eV (3.5 along b, 3.5 perpendicular to the ab plane and 3.4 along a). The mean ε₁ first rises through zero at 0.78 eV, but with an ε₂ of 9.9 that is too damped to count as a plasmon. The lowest zero that is sharp, or has little loss, is the plasmon at 16.31 eV.", "Up to 8 eV, the mean ε₂ of the transitions between bands has a local peak of 14 at 2.8 eV. It is already over 1 at 0.3 eV, the lowest energy that is looked at, so no onset is given. A clear window, in which it stays under 1 just above the plasmon, is looked for only where the plasmon lies under 5 eV.", "At 633 nm, depending on the polarisation, the reflectance runs from 36 to 39%, a contrast of 2 points by the unrounded values.", "Between 0.5 and 5 eV, a small sphere of it in water absorbs with its most prominent peak at 0.73 eV, where its cross-section for each volume is 7.8 μm² per μm³ and ε is −3.1 + 9.8i for the polarisation that absorbs most. By 5 eV that cross-section has risen further, to 63. The sphere's plasmon needs ε₁ near −3.5 and a small ε₂.", "From 5.48 eV to 5.76 eV, ε₁ is negative for one polarisation and positive for another, and that is the widest of several such stretches. But to count as hyperbolic it has to be larger in size than ε₂ in both, and no such range is 0.05 eV wide. Within that stretch it comes nearest at 5.60 eV, where ε is −0.34 + 6.1i along b and 0.30 + 6.4i at 40° from a."]}, "run_times": {"this_property": ["r²SCAN single point with independent-particle optics (8 atoms, 324 k-points, 129 bands, k·p interpolation between the k-points): 2.9 min on 4 vCPUs (AMD EPYC)."]}}